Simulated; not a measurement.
{"defect": "interstitial C", "place": "0.9 Å into the 4H-SiC from interface 2, 4H-SiC(11-20) under nitrided SiO₂", "stack": "nitrided SiO₂ on 4H-SiC(11-20)", "series": ["interstitial C in a stack of nitrided SiO₂ on 4H-SiC(11-20), by its depth at interface 2, 4H-SiC(11-20) under nitrided SiO₂"], "model": "The clean cell has 251 atoms and is 10.7 × 10.1 Å in the plane. It repeats 15 Å of 4H-SiC and 12 Å of amorphous SiO₂, with no vacuum. In the plane the 4H-SiC has r²SCAN's lattice constant (a = 3.078 Å). The film is one small, fully bonded network of about 2.3 g/cm³, which stands in for the glass. Each face has seven Si–O and one C–Si bonds to the film, with six threefold N atoms in place of C. The cell is one of 48 networks that were annealed by switching bonds under a model of springs, with four H atoms on chosen sorts of site. The learned potential PET-MAD relaxed the lowest, and r²SCAN chose among eight for a low energy, a clean gap, a small field in the channel and a usual density. The cell was aged until 47 anneals and pushes with PET-MAD proposed nothing that r²SCAN put 0.01 eV lower. r²SCAN then relaxed its atoms and its period. A real interface has many local structures, and this is only one.", "method": "Plane-wave PAW DFT in our DFT code, with waves that fade out about a cutoff of 510 eV and end at 561, the one k-point (¼, ¼, ¼) and 0.01 eV of Gaussian smearing. The meta-GGA r²SCAN and the screened hybrid HSE06 each relaxed all the atoms, at a fixed lattice. The learned potential PET-MAD, which knows no charge, relaxed 84 starts near this site and proposed 27 forms. Rough neutral single points, and then the relaxed states' orbitals, suggested which charges could be stable with the Fermi level between about -1.6 and 4.7 eV on HSE06's scale below. No charge past ±4 was tried, nor past ±2 in a cell that differs from the clean one only by an O atom or an added H. r²SCAN relaxed the likeliest forms, and some that were built by rule, with the charge +4, +3, +2, +1, 0, −1, −2 or −4. In each charge that it held, it also relaxed any new form among the lowest two that another learned potential found from those forms and 32 or more distortions. That search had two rounds, whose starts and forms are counted together, repeats included. The second had more and other distortions, and handed up to twice as many forms to r²SCAN. HSE06 relaxed the lowest of them and further starts, with the charge +2, +1, 0, −1 or −2. Each charge's lowest state was then solved again, in every functional, with a free spin and a search for lower electronic states. A charge counts only if it stays at the defect. Its periodic images are removed by this study's own solution of Komsa and Pasquarello's model, with a Gaussian charge and a fitted dipole between layers of calculated permittivity, lined up at the far atoms. As a check, HSE06 relaxed each state again in a cell of twice the area, without that search. A layer's band edges are calculated apart, in the same functional on a k-mesh, and lined up by the potential at its inner atoms. They are the bulk material's, and lack a thin layer's confinement, though a monolayer's are those of the lone sheet. A crystal's have r²SCAN's shift from spin–orbit coupling, which nothing else has, and a glass's lie in the tails of its bands. No energy has vibrations or temperature.", "known_errors": "Against 10 measured levels of dangling bonds at Si and SiC under SiO₂, HSE06 was 0.58 eV off on average (28% of the gap). That failed our check, as it did no better between like cases than predicting no change. On Si its +1/0 levels were on average 0.31 eV too low (28%), and its 0/−1 levels 0.13 eV too high (12%). On SiC those of a C adatom over a second-layer C, which may not be the measured centre, were 2.01 eV too high (62%). On the hollow site, which was tried afterwards, its +1/0 level was 0.43 eV too low (13%), and its 0/−1 level 0.92 eV too high (28%). Against 46 measured levels of main-group defects in bulk crystals, placed in the middle of such stacks' channels, HSE06 gave a value for 43, and was 0.13 eV off on average (7% of the gap). That missed our marks, but beat predicting no change between like cases. Against 24 measured levels of transition metals placed likewise, HSE06 was 0.18 eV off on average (13% of the gap). That passed our check. Against 9 measured levels in insulators, which are less surely assigned, HSE06 gave a value for 7, and was 0.54 eV off on average (8% of the insulator's calculated gap), mostly too low. That missed our marks, but beat predicting no change between like cases. Against 36 measured valence offsets at insulators, HSE06 was 0.73 eV off on average (36% of their size), mostly too low. That missed our marks, but beat predicting no change between like cases. HSE06's isotropic hyperfine couplings were a median of 22% from 9 measured ones. That missed our marks, but beat predicting no change between like cases. A 4×4 k-mesh moved r²SCAN's formation energies of seven defects by up to 0.03 eV (about 1%) in a stack on Si that is 12 Å wide, and a Si vacancy's by 0.18 eV (about 5%) in one of 11 Å. The search for forms had one round unless the method says two, and it can miss a lower one, above all in a glass. After one round, a harder search put some charge over 0.1 eV lower in r²SCAN in 18 of 70 random defects, by 0.55 eV on average (19% of those formation energies) and up to 1.3. After two, a third round did so in 8 of 50 others, by 0.47 eV on average (23% of those formation energies) and up to 1.0. A state with fewer than two unpaired electrons had our DFT code's light search for lower electronic states, and its standard one lowered none of 180 such states. In 139 defects, VASP's r²SCAN levels on the same structures differed by 0.02 eV on average (0.8% of the first layer's HSE06 gap).", "notes": ["In HSE06 these atoms have left their sites in the clean stack, by up to 1.7 Å: in charge −2, N12. The energies and levels of such a charge include that rearrangement.", "A cell of twice the area moves HSE06's energy of charge +2 by +0.16 eV, so the values aren't converged to better than that.", "In charge +2 it lies 3.5 Å into the amorphous SiO₂ from interface 2, 4H-SiC(11-20) under nitrided SiO₂."], "conventions": "Edges, levels and orbitals count from each functional's own valence edge of 4H-SiC, where that layer comes nearest to the defect. A formation energy has the Fermi level there, and exchanges atoms with graphite. A solid element has its r²SCAN structure, a dense k-mesh, and no spin unless it's Cr, Mn, Fe, Co or Ni. Atoms keep their numbers in the clean stack. The near atoms' places count from the defect's centre, with z across the layers. Each is at its periodic image nearest that, so a bond may cross the cell's edge. An IAO charge is an atom's charge in our DFT code's intrinsic atomic orbitals. A distortion includes any shift of whole layers against each other, which so small a cell can exaggerate.", "band_edges_eV": {"HSE06": {"4H-SiC": {"valence": 0.0, "conduction": 3.13}, "amorphous SiO₂": {"valence": -2.6, "conduction": 4.88}}, "HISS": {"4H-SiC": {"valence": 0.0, "conduction": 3.67}, "amorphous SiO₂": {"valence": -2.97, "conduction": 5.57}}, "TASK": {"4H-SiC": {"valence": 0.0, "conduction": 2.96}, "amorphous SiO₂": {"valence": -2.42, "conduction": 6.07}}, "r²SCAN": {"4H-SiC": {"valence": 0.0, "conduction": 2.6}, "amorphous SiO₂": {"valence": -2.16, "conduction": 4.2}}, "G₀W₀ from HSE06, in the bulk crystal, on HSE06's scale, with no like correction to the defect's levels": {"known_error": "G₀W₀'s edges aren't shown to be better than the hybrids'. It has no vertex terms or vibrations, its gap of Si is 1.41 eV, or 26% over the 1.12 measured at room temperature, and a start from r²SCAN made seven crystals' gaps 6 to 15% narrower.", "4H-SiC": {"valence": -0.68, "conduction": 3.01}}}, "lowest held charges as the Fermi level rises through the gap of 4H-SiC": {"HSE06": ["+2", "+1", "0", "−1", "−2"], "HISS": ["+2", "+1", "0", "−1", "−2"], "TASK": ["+2", "+1", "0", "−1", "−2"], "r²SCAN": ["+1", "0", "−1"]}, "charge_transition_levels": [{"charges": "+2/+1", "eV": {"HSE06": 0.42, "HISS": 0.57, "TASK": 0.48, "r²SCAN": -0.15}, "against 4H-SiC": {"in the gap": ["HSE06", "HISS", "TASK"], "under the valence edge": ["r²SCAN"]}, "in_HSE06": {"both_charges_can_be_the_lowest": true, "mass_weighted_distortion_angstrom_root_u": 20.3, "note": "The two charges differ in their bonds, so the distortion and any relaxation energy include that rebonding, which may have a barrier.", "from the edges of 4H-SiC, eV": {"over_valence": 0.42, "under_conduction": 2.72}, "from the edges of amorphous SiO₂, eV": {"over_valence": 3.01, "under_conduction": 4.46}, "at the fixed atoms of charge +2": {"vertical_level_eV": 3.11, "relaxation_energy_eV": 2.69}, "eV in a cell of twice the area": 0.2}}, {"charges": "+1/0", "eV": {"HSE06": 1.02, "HISS": 1.26, "TASK": 0.82, "r²SCAN": 0.7}, "against 4H-SiC": {"in the gap": ["HSE06", "HISS", "TASK", "r²SCAN"]}, "in_HSE06": {"both_charges_can_be_the_lowest": true, "mass_weighted_distortion_angstrom_root_u": 1.6, "from the edges of 4H-SiC, eV": {"over_valence": 1.02, "under_conduction": 2.12}, "from the edges of amorphous SiO₂, eV": {"over_valence": 3.61, "under_conduction": 3.86}, "at the fixed atoms of charge +1": {"vertical_level_eV": 1.7, "relaxation_energy_eV": 0.68}, "at the fixed atoms of charge 0": {"vertical_level_eV": 0.32, "relaxation_energy_eV": 0.69}, "eV in a cell of twice the area": 1.0}}, {"charges": "0/−1", "eV": {"HSE06": 2.84, "HISS": 3.18, "TASK": 2.53, "r²SCAN": 2.38}, "against 4H-SiC": {"in the gap": ["HSE06", "HISS", "TASK", "r²SCAN"]}, "in_HSE06": {"both_charges_can_be_the_lowest": true, "mass_weighted_distortion_angstrom_root_u": 3.4, "note": "The two charges differ in their bonds, so the distortion and any relaxation energy include that rebonding, which may have a barrier.", "from the edges of 4H-SiC, eV": {"over_valence": 2.84, "under_conduction": 0.3}, "from the edges of amorphous SiO₂, eV": {"over_valence": 5.44, "under_conduction": 2.04}, "at the fixed atoms of charge 0": {"vertical_level_eV": 3.55}, "at the fixed atoms of charge −1": {"vertical_level_eV": 1.85, "relaxation_energy_eV": 0.99}, "eV in a cell of twice the area": 2.84}}, {"charges": "−1/−2", "eV": {"HSE06": 3.06, "HISS": 3.64, "TASK": 2.55, "r²SCAN": 2.6}, "against 4H-SiC": {"in the gap": ["HSE06", "HISS", "TASK", "r²SCAN"]}, "in_HSE06": {"both_charges_can_be_the_lowest": true, "mass_weighted_distortion_angstrom_root_u": 10.6, "note": "The two charges differ in their bonds, so the distortion and any relaxation energy include that rebonding, which may have a barrier.", "from the edges of 4H-SiC, eV": {"over_valence": 3.06, "under_conduction": 0.08}, "from the edges of amorphous SiO₂, eV": {"over_valence": 5.65, "under_conduction": 1.82}, "at the fixed atoms of charge −2": {"vertical_level_eV": 1.71, "relaxation_energy_eV": 1.35}, "eV in a cell of twice the area": 3.1}}], "U = E(q+1) + E(q−1) − 2E(q), in eV, by q": {"+1": {"HSE06": 0.6, "HISS": 0.69, "TASK": 0.34, "r²SCAN": 0.85}, "0": {"HSE06": 1.82, "HISS": 1.92, "TASK": 1.71, "r²SCAN": 1.68}, "−1": {"HSE06": 0.22, "HISS": 0.46, "TASK": 0.01, "r²SCAN": 0.23}}, "charge_states": [{"charge": "+2", "formation_energy_eV": {"HSE06": 3.62, "HISS": 3.29, "r²SCAN": 4.48}, "in_HSE06": {"net_spin_moment_mu_B": 0, "atoms": [{"atom": "C252", "bonds_angstrom": {"O201": 1.142}, "iao_charge": 0.44}, {"atom": "Si191", "bonds_angstrom": {"O242": 1.609, "O206": 1.628, "O250": 1.634, "N4": 1.852}, "bond_angles_degrees": [103.7, 105.8, 109.1, 110.2, 110.9, 116.8], "iao_charge": 1.72, "iao_charge_in_the_clean_stack": 1.83}, {"atom": "O201", "bonds_angstrom": {"C252": 1.142, "Si180": 1.881}, "bond_angles_degrees": [168.1], "iao_charge": -0.23, "iao_charge_in_the_clean_stack": -0.92}], "new_bonds_angstrom": {"N4–Si191": 1.85, "O201–C252": 1.14}, "broken_bonds_angstrom": {"Si191–O201": 3.5}, "largest_move_of_a_host_atom_angstrom": {"within 5 Å": 1.25, "beyond": 0.31}, "localised_orbitals": [{"eV": 1.97, "spin": "both", "filling": 0.0, "share_on_the_near_atoms": 0.98, "largest_shares": {"C252": 0.67, "O201": 0.22}}, {"eV": 2.16, "spin": "both", "filling": 0.0, "share_on_the_near_atoms": 0.98, "largest_shares": {"C252": 0.66, "O201": 0.22}}], "included_correction_for_periodic_images_eV": 0.35, "near_atoms_angstrom": {"N12": [0.02, -0.41, 0.01], "Si5": [1.61, 0.31, -0.07], "Si31": [-1.03, 0.26, 1.3], "Si11": [-0.06, -2.17, -0.16], "N6": [1.69, 2.06, -0.01], "C32": [-1.04, 2.16, 1.29], "O206": [2.52, -0.19, -1.38], "C18": [2.51, -0.39, 1.38], "C44": [-0.2, -0.36, 2.87], "C24": [-2.84, -0.38, 1.26], "Si19": [0.73, 2.77, 1.32], "N2": [1.53, -2.9, 0.0], "C30": [-1.08, -2.87, 1.27], "Si37": [1.59, 0.26, 2.91], "O207": [-1.07, 2.83, -1.46], "O196": [-1.27, -0.42, -3.21], "Si191": [4.08, 0.22, -1.57], "O201": [1.83, 0.55, -4.23], "O250": [4.08, 1.85, -1.41], "C252": [2.17, -0.54, -4.37], "Si180": [1.31, 2.35, -4.38], "N4": [5.12, -0.42, -0.18], "O242": [4.61, -0.36, -2.98]}}, "change of HSE06's formation energy in a cell of twice the area, eV": 0.16, "higher_forms_without_the_electronic_search": {"r²SCAN": [{"eV_higher": 0.45, "net_spin_moment_mu_B": 0, "new_bonds_angstrom": {"Si5–C252": 1.85, "N12–C252": 1.16}, "broken_bonds_angstrom": {"Si5–N12": 2.92, "N12–Si31": 2.36}}, {"eV_higher": 0.51, "net_spin_moment_mu_B": 0, "new_bonds_angstrom": {"N12–C252": 1.18, "Si31–C252": 1.85}, "broken_bonds_angstrom": {"N12–Si31": 2.89}}, {"eV_higher": 2.21, "net_spin_moment_mu_B": 0, "new_bonds_angstrom": {"Si172–C252": 2.0, "O196–C252": 1.12}, "broken_bonds_angstrom": {"Si168–O196": 2.78, "Si172–O196": 3.09}}, {"eV_higher": 2.46, "net_spin_moment_mu_B": 0, "new_bonds_angstrom": {"O192–C252": 1.37, "O196–C252": 1.33}}, {"eV_higher": 2.51, "net_spin_moment_mu_B": 0, "new_bonds_angstrom": {"O196–C252": 1.19}, "broken_bonds_angstrom": {"Si172–O196": 2.77}}]}}, {"charge": "+1", "formation_energy_eV": {"HSE06": 4.04, "HISS": 3.86, "r²SCAN": 4.33}, "in_HSE06": {"net_spin_moment_mu_B": 1, "atoms": [{"atom": "C252", "bonds_angstrom": {"N12": 1.209, "Si5": 1.882, "Si31": 1.905}, "bond_angles_degrees": [110.5, 119.0, 125.0], "iao_charge": -0.23}, {"atom": "N12", "bonds_angstrom": {"C252": 1.209, "Si11": 1.717}, "bond_angles_degrees": [135.5], "iao_charge": -0.32, "iao_charge_in_the_clean_stack": -1.08}, {"atom": "Si5", "bonds_angstrom": {"O206": 1.611, "N6": 1.712, "C18": 1.831, "C252": 1.882}, "bond_angles_degrees": [101.3, 103.2, 108.0, 109.3, 116.7, 116.8], "iao_charge": 1.41, "iao_charge_in_the_clean_stack": 1.48}, {"atom": "Si31", "bonds_angstrom": {"C32": 1.849, "C24": 1.85, "C44": 1.86, "C252": 1.905}, "bond_angles_degrees": [97.1, 99.7, 111.4, 113.1, 116.2, 117.1], "iao_charge": 1.08, "iao_charge_in_the_clean_stack": 1.18}], "new_bonds_angstrom": {"Si5–C252": 1.88, "N12–C252": 1.21, "Si31–C252": 1.9}, "broken_bonds_angstrom": {"Si5–N12": 2.57, "N12–Si31": 2.71}, "largest_move_of_a_host_atom_angstrom": {"within 5 Å": 0.91, "beyond": 0.24}, "hirshfeld_spins": {"N12": 0.47, "C252": 0.14, "Si31": 0.08, "Si5": 0.07}, "hyperfine_couplings_MHz": [{"atom": "Si5", "isotope": "Si-29", "isotropic": -117.7, "principal_values": [-148.4, -102.5, -102.3]}, {"atom": "Si31", "isotope": "Si-29", "isotropic": -75.0, "principal_values": [-111.0, -57.2, -56.8]}, {"atom": "N12", "isotope": "N-14", "isotropic": 21.8, "principal_values": [-8.8, -4.3, 78.4]}, {"atom": "C252", "isotope": "C-13", "isotropic": -39.1, "principal_values": [-64.4, -49.0, -3.9]}], "localised_orbitals": [{"eV": 1.35, "spin": "down", "filling": 0.0, "share_on_the_near_atoms": 0.89, "largest_shares": {"N12": 0.42, "C252": 0.15, "Si31": 0.08, "Si5": 0.07}}, {"eV": 2.27, "spin": "up", "filling": 0.0, "share_on_the_near_atoms": 0.89, "largest_shares": {"C252": 0.41, "N12": 0.22}}, {"eV": 2.44, "spin": "down", "filling": 0.0, "share_on_the_near_atoms": 0.88, "largest_shares": {"C252": 0.39, "N12": 0.23}}], "included_correction_for_periodic_images_eV": 0.08, "near_atoms_angstrom": {"C252": [0.0, 0.02, 0.02], "N12": [-0.21, -0.97, -0.65], "Si5": [1.82, 0.5, -0.1], "Si31": [-1.15, 0.42, 1.48], "Si11": [-0.13, -2.66, -0.38], "C32": [-1.05, 2.26, 1.35], "N6": [1.78, 2.21, 0.0], "O206": [2.46, -0.13, -1.43], "C18": [2.52, -0.39, 1.34], "C44": [-0.17, -0.35, 2.86], "C24": [-2.82, -0.35, 1.32], "Si19": [0.76, 2.81, 1.34], "O207": [-1.06, 2.77, -1.44], "Si37": [1.62, 0.26, 2.9], "C30": [-1.08, -2.93, 1.23], "O196": [-1.32, -0.66, -3.04], "N2": [1.53, -3.02, -0.06]}}, "change of HSE06's formation energy in a cell of twice the area, eV": -0.06, "higher_forms_without_the_electronic_search": {"r²SCAN": [{"eV_higher": 0.34, "net_spin_moment_mu_B": 1, "new_bonds_angstrom": {"Si5–C252": 1.81, "N12–C252": 1.24}, "broken_bonds_angstrom": {"Si5–N12": 2.78}}, {"eV_higher": 0.76, "net_spin_moment_mu_B": 1, "new_bonds_angstrom": {"Si168–C252": 1.92, "Si172–C252": 1.93, "O196–C252": 1.18}, "broken_bonds_angstrom": {"Si168–O196": 2.68, "Si172–O196": 2.8}}, {"eV_higher": 1.06, "net_spin_moment_mu_B": 1, "new_bonds_angstrom": {"N4–Si191": 1.89, "O201–C252": 1.28}, "broken_bonds_angstrom": {"Si191–O201": 3.08}}, {"eV_higher": 2.06, "net_spin_moment_mu_B": 1, "new_bonds_angstrom": {"O196–C252": 1.37}}]}}, {"charge": "0", "formation_energy_eV": {"HSE06": 5.06, "HISS": 5.12, "r²SCAN": 5.03}, "in_HSE06": {"net_spin_moment_mu_B": 0, "atoms": [{"atom": "C252", "bonds_angstrom": {"N12": 1.258, "Si5": 1.823, "Si31": 1.847}, "bond_angles_degrees": [99.8, 125.0, 129.5], "iao_charge": -0.34}, {"atom": "Si5", "bonds_angstrom": {"O206": 1.619, "N6": 1.731, "C252": 1.823, "C18": 1.871}, "bond_angles_degrees": [101.8, 104.4, 108.2, 113.6, 113.9, 114.4], "iao_charge": 1.4, "iao_charge_in_the_clean_stack": 1.48}, {"atom": "N12", "bonds_angstrom": {"C252": 1.258, "Si11": 1.655}, "bond_angles_degrees": [128.9], "iao_charge": -0.58, "iao_charge_in_the_clean_stack": -1.08}, {"atom": "Si31", "bonds_angstrom": {"C252": 1.847, "C24": 1.864, "C32": 1.877, "C44": 1.882}, "bond_angles_degrees": [98.0, 102.6, 110.5, 113.2, 115.1, 116.3], "iao_charge": 1.02, "iao_charge_in_the_clean_stack": 1.18}], "new_bonds_angstrom": {"Si5–C252": 1.82, "N12–C252": 1.26, "Si31–C252": 1.85}, "broken_bonds_angstrom": {"Si5–N12": 2.38, "N12–Si31": 2.82}, "largest_move_of_a_host_atom_angstrom": {"within 5 Å": 0.99, "beyond": 0.23}, "localised_orbitals": [{"eV": 0.7, "spin": "both", "filling": 1.0, "share_on_the_near_atoms": 0.89, "largest_shares": {"N12": 0.4, "C252": 0.18, "Si31": 0.07, "Si5": 0.06}}, {"eV": 3.39, "spin": "both", "filling": 0.0, "share_on_the_near_atoms": 0.77, "largest_shares": {"C252": 0.3, "N12": 0.2, "Si31": 0.05}}], "included_correction_for_periodic_images_eV": 0.0, "near_atoms_angstrom": {"C252": [0.0, 0.0, 0.0], "N12": [0.02, -1.0, -0.77], "Si5": [1.74, 0.52, -0.12], "Si31": [-1.12, 0.36, 1.42], "Si11": [-0.14, -2.6, -0.39], "C32": [-1.05, 2.23, 1.35], "C18": [2.51, -0.38, 1.33], "N6": [1.8, 2.25, 0.0], "O206": [2.51, -0.07, -1.41], "C44": [-0.18, -0.36, 2.88], "C24": [-2.83, -0.37, 1.33], "Si19": [0.76, 2.8, 1.33], "O207": [-1.06, 2.78, -1.44], "Si37": [1.61, 0.25, 2.88], "C30": [-1.08, -2.93, 1.24], "O196": [-1.33, -0.66, -3.04], "N2": [1.52, -3.05, -0.04]}}, "change of HSE06's formation energy in a cell of twice the area, eV": -0.08, "higher_forms_without_the_electronic_search": {"HSE06": [{"eV_higher": 0.04, "net_spin_moment_mu_B": 0, "new_bonds_angstrom": {"Si168–C252": 1.85, "Si172–C252": 1.87, "O196–C252": 1.22}, "broken_bonds_angstrom": {"Si168–O196": 2.68, "Si172–O196": 2.7}}], "r²SCAN": [{"eV_higher": 0.05, "net_spin_moment_mu_B": 0, "new_bonds_angstrom": {"Si168–C252": 1.85, "Si172–C252": 1.87, "O196–C252": 1.22}, "broken_bonds_angstrom": {"Si168–O196": 2.67, "Si172–O196": 2.73}}, {"eV_higher": 0.09, "net_spin_moment_mu_B": 0, "new_bonds_angstrom": {"Si168–C252": 1.87, "Si172–C252": 1.87, "O196–C252": 1.22}, "broken_bonds_angstrom": {"Si168–O196": 2.68, "Si172–O196": 2.73}}, {"eV_higher": 0.24, "net_spin_moment_mu_B": 0, "new_bonds_angstrom": {"Si5–C252": 1.83, "Si11–C252": 1.85, "N12–C252": 1.28}, "broken_bonds_angstrom": {"Si5–N12": 2.87, "Si11–N12": 2.37}}, {"eV_higher": 0.31, "net_spin_moment_mu_B": 0, "new_bonds_angstrom": {"Si5–C252": 1.82, "Si11–C252": 1.82, "N12–C252": 1.28}, "broken_bonds_angstrom": {"Si11–N12": 2.77}}, {"eV_higher": 0.57, "net_spin_moment_mu_B": 2, "new_bonds_angstrom": {"Si5–C252": 1.77, "N12–C252": 1.35}, "broken_bonds_angstrom": {"Si5–N12": 2.67}}, {"eV_higher": 1.37, "net_spin_moment_mu_B": 0, "new_bonds_angstrom": {"Si168–Si172": 2.37, "Si168–C252": 2.18, "O196–C252": 1.13}, "broken_bonds_angstrom": {"Si168–O196": 3.11, "Si172–O196": 2.98}}, {"eV_higher": 2.9, "net_spin_moment_mu_B": 0, "new_bonds_angstrom": {"Si179–C252": 1.93, "O192–C252": 1.78, "O196–C252": 1.56}}]}}, {"charge": "−1", "formation_energy_eV": {"HSE06": 7.9, "HISS": 8.3, "r²SCAN": 7.41}, "in_HSE06": {"net_spin_moment_mu_B": 1, "atoms": [{"atom": "C252", "bonds_angstrom": {"N12": 1.359, "Si31": 1.762, "Si5": 1.802}, "bond_angles_degrees": [69.2, 124.8, 126.6], "iao_charge": -0.62}, {"atom": "N12", "bonds_angstrom": {"C252": 1.359, "Si11": 1.651, "Si5": 1.831}, "bond_angles_degrees": [66.9, 132.5, 143.4], "iao_charge": -0.76, "iao_charge_in_the_clean_stack": -1.08}, {"atom": "Si31", "bonds_angstrom": {"C252": 1.762, "C24": 1.874, "C32": 1.875, "C44": 1.917}, "bond_angles_degrees": [94.5, 107.8, 109.9, 111.8, 116.1, 116.3], "iao_charge": 1.03, "iao_charge_in_the_clean_stack": 1.18}], "new_bonds_angstrom": {"Si5–C252": 1.8, "N12–C252": 1.36, "Si31–C252": 1.76}, "broken_bonds_angstrom": {"N12–Si31": 2.79}, "largest_move_of_a_host_atom_angstrom": {"within 5 Å": 0.87, "beyond": 0.21}, "hirshfeld_spins": {"C252": 0.39, "N12": 0.23, "Si31": 0.08}, "hyperfine_couplings_MHz": [{"atom": "C252", "isotope": "C-13", "isotropic": 132.6, "principal_values": [90.4, 92.2, 215.1]}, {"atom": "Si31", "isotope": "Si-29", "isotropic": -43.9, "principal_values": [-58.9, -38.2, -34.7]}, {"atom": "N12", "isotope": "N-14", "isotropic": 19.1, "principal_values": [6.3, 6.6, 44.4]}, {"atom": "C44", "isotope": "C-13", "isotropic": 33.2, "principal_values": [30.0, 30.3, 39.3]}], "localised_orbitals": [{"eV": 1.09, "spin": "up", "filling": 1.0, "share_on_the_near_atoms": 0.89, "largest_shares": {"C252": 0.3, "N12": 0.23, "Si5": 0.09, "Si31": 0.07}}, {"eV": 1.29, "spin": "down", "filling": 1.0, "share_on_the_near_atoms": 0.89, "largest_shares": {"C252": 0.3, "N12": 0.23, "Si5": 0.1, "Si31": 0.06}}, {"eV": 2.25, "spin": "up", "filling": 1.0, "share_on_the_near_atoms": 0.88, "largest_shares": {"C252": 0.38, "N12": 0.26}}], "included_correction_for_periodic_images_eV": 0.1, "near_atoms_angstrom": {"C252": [-0.21, 0.2, -0.09], "N12": [0.35, -0.95, -0.56], "Si5": [1.58, 0.36, -0.19], "Si31": [-1.16, 0.38, 1.38], "Si11": [0.0, -2.54, -0.33], "N6": [1.8, 2.17, -0.02], "C18": [2.49, -0.42, 1.31], "C32": [-1.08, 2.25, 1.38], "C44": [-0.21, -0.38, 2.86], "O206": [2.57, -0.06, -1.44], "Si19": [0.76, 2.72, 1.28], "C24": [-2.88, -0.38, 1.35], "Si37": [1.58, 0.22, 2.83], "O196": [-1.29, -0.58, -3.01], "C30": [-1.06, -2.93, 1.24], "O207": [-1.05, 2.87, -1.43], "N2": [1.6, -3.13, -0.03]}}, "change of HSE06's formation energy in a cell of twice the area, eV": -0.08, "higher_forms_without_the_electronic_search": {"HSE06": [{"eV_higher": 0.06, "net_spin_moment_mu_B": 1, "new_bonds_angstrom": {"Si5–C252": 1.77, "Si11–C252": 1.8, "N12–C252": 1.36}, "broken_bonds_angstrom": {"Si5–N12": 2.91, "Si11–N12": 2.37}}], "r²SCAN": [{"eV_higher": 0.04, "net_spin_moment_mu_B": 1, "new_bonds_angstrom": {"Si5–C252": 1.82, "Si11–C252": 1.86, "N12–C252": 1.41, "Si31–C252": 1.91}, "broken_bonds_angstrom": {"Si5–N12": 2.94, "Si11–N12": 2.7}}, {"eV_higher": 0.1, "net_spin_moment_mu_B": 1, "new_bonds_angstrom": {"Si168–C252": 1.84, "Si172–C252": 1.84, "Si180–O196": 1.77, "O196–C252": 1.35}, "broken_bonds_angstrom": {"Si168–O196": 2.65, "Si172–O196": 3.01}}, {"eV_higher": 0.23, "net_spin_moment_mu_B": 1, "new_bonds_angstrom": {"Si5–C252": 1.78, "Si11–C252": 1.75, "N12–C252": 1.37}, "broken_bonds_angstrom": {"Si11–N12": 2.84}}, {"eV_higher": 0.34, "net_spin_moment_mu_B": 1, "new_bonds_angstrom": {"Si168–C252": 1.78, "Si172–C252": 1.79, "Si179–O196": 1.91, "O196–C252": 1.34}, "broken_bonds_angstrom": {"Si168–O196": 2.88, "Si172–O196": 2.52}}, {"eV_higher": 0.53, "net_spin_moment_mu_B": 1, "new_bonds_angstrom": {"Si5–C252": 1.81, "Si11–C252": 1.88, "O206–C252": 1.36}, "broken_bonds_angstrom": {"Si5–O206": 2.83, "Si11–C30": 2.81}}]}}, {"charge": "−2", "formation_energy_eV": {"HSE06": 10.96, "HISS": 11.93, "r²SCAN": 10.02}, "in_HSE06": {"net_spin_moment_mu_B": 0, "atoms": [{"atom": "C252", "bonds_angstrom": {"N12": 1.496, "Si31": 1.822, "Si5": 1.846, "Si11": 1.885}, "bond_angles_degrees": [74.5, 108.5, 110.0, 112.9, 119.7, 125.4], "iao_charge": -0.74}, {"atom": "N4", "bonds_angstrom": {"Si3": 1.662, "Si25": 1.677}, "bond_angles_degrees": [119.9], "iao_charge": -1.14, "iao_charge_in_the_clean_stack": -1.07}, {"atom": "Si13", "bonds_angstrom": {"O226": 1.659, "N12": 1.742, "C24": 1.876, "C14": 1.891}, "bond_angles_degrees": [94.6, 98.7, 102.4, 105.7, 110.5, 137.5], "iao_charge": 1.36, "iao_charge_in_the_clean_stack": 1.4}, {"atom": "Si5", "bonds_angstrom": {"O206": 1.644, "N6": 1.773, "C252": 1.846, "C18": 1.883}, "bond_angles_degrees": [105.4, 107.4, 108.0, 109.2, 111.4, 115.0], "iao_charge": 1.36, "iao_charge_in_the_clean_stack": 1.48}, {"atom": "N12", "bonds_angstrom": {"C252": 1.496, "Si13": 1.742, "Si31": 2.025}, "bond_angles_degrees": [60.1, 86.4, 132.7], "iao_charge": -0.93, "iao_charge_in_the_clean_stack": -1.08}, {"atom": "Si11", "bonds_angstrom": {"O210": 1.655, "N2": 1.776, "C252": 1.885, "C30": 1.918}, "bond_angles_degrees": [103.0, 104.2, 108.8, 110.1, 115.0, 116.1], "iao_charge": 1.36, "iao_charge_in_the_clean_stack": 1.48}], "new_bonds_angstrom": {"Si5–C252": 1.85, "Si11–C252": 1.88, "N12–Si13": 1.74, "N12–C252": 1.5, "Si31–C252": 1.82}, "broken_bonds_angstrom": {"N4–Si13": 2.59, "Si5–N12": 2.97, "Si11–N12": 2.93}, "largest_move_of_a_host_atom_angstrom": {"within 5 Å": 1.75, "beyond": 0.15}, "localised_orbitals": [{"eV": 1.57, "spin": "both", "filling": 1.0, "share_on_the_near_atoms": 0.81, "largest_shares": {"N12": 0.48, "C252": 0.09}}, {"eV": 1.94, "spin": "both", "filling": 1.0, "share_on_the_near_atoms": 0.87, "largest_shares": {"N12": 0.42, "C252": 0.15, "Si31": 0.07, "C44": 0.06}}], "included_correction_for_periodic_images_eV": 0.34, "near_atoms_angstrom": {"C252": [-0.16, -0.33, -0.13], "N12": [-1.35, 0.39, -0.66], "Si5": [1.57, 0.32, -0.13], "Si31": [-1.05, 0.29, 1.34], "Si11": [-0.09, -2.21, -0.2], "N6": [1.71, 2.09, 0.0], "C32": [-0.99, 2.21, 1.38], "O206": [2.4, -0.19, -1.46], "C18": [2.48, -0.42, 1.34], "C44": [-0.17, -0.38, 2.93], "Si13": [-3.05, 0.29, -0.3], "Si19": [0.77, 2.75, 1.33], "O210": [-0.71, -2.58, -1.69], "C24": [-2.8, -0.44, 1.41], "Si37": [1.6, 0.21, 2.88], "N2": [1.52, -2.94, -0.01], "C30": [-1.07, -2.92, 1.28], "O207": [-0.94, 3.05, -1.49], "O196": [-1.38, -0.44, -3.31], "O226": [-3.6, -0.22, -1.78], "C14": [-3.55, 2.11, -0.17], "Si25": [4.32, 0.13, 1.27], "N4": [5.2, -0.6, 0.05], "Si3": [5.24, -2.26, -0.07]}}, "change of HSE06's formation energy in a cell of twice the area, eV": -0.03, "higher_forms_without_the_electronic_search": {"r²SCAN": [{"eV_higher": 0.7, "net_spin_moment_mu_B": 0, "new_bonds_angstrom": {"Si5–C252": 1.8, "N12–C252": 1.44, "Si31–C252": 1.75}, "broken_bonds_angstrom": {"N12–Si31": 2.75}}, {"eV_higher": 0.91, "net_spin_moment_mu_B": 0, "new_bonds_angstrom": {"Si5–C252": 1.75, "N12–C252": 1.44, "Si31–C252": 1.8}, "broken_bonds_angstrom": {"Si5–N12": 2.58}}, {"eV_higher": 4.02, "net_spin_moment_mu_B": 0, "new_bonds_angstrom": {"Si168–C252": 1.88, "O196–C252": 1.19}, "broken_bonds_angstrom": {"Si168–O196": 2.74, "Si172–O196": 3.83}}]}}], "to_add_to_HSE06's_formation_energies_eV": {"with C from 4H-SiC that is in equilibrium with the element Si": 0.55}, "charges_tried_and_not_held": {"r²SCAN": {"+4": "a hole lay in the stack's own filled states, wholly or in part", "+3": "a hole lay in the stack's own filled states, wholly or in part", "−4": "an electron lay in the stack's own empty states, wholly or in part"}}, "agreement_of_the_functionals": {"formation_energies_of_one_sign": "5 of 5"}, "run_times": ["r²SCAN relaxation in our DFT code, 51 runs (251 to 252 atoms): 35 to 1,052 s each on 16 vCPUs (AMD EPYC, AMD EPYC 9755, Intel Xeon, Intel Xeon 6975P-C).", "search of the defect's forms with the learned potential PET-MAD, 2 runs (252 atoms): 654 to 1,022 s each on 16 vCPUs (AMD EPYC).", "r²SCAN single point with a search for lower states in our DFT code, 8 runs (251 to 252 atoms): 75 to 503 s each on 16 vCPUs (AMD EPYC, Intel Xeon).", "r²SCAN rough single points on the proposed forms in our DFT code, 8 runs (252 atoms): 35 to 135 s each on 16 vCPUs (AMD EPYC, Intel Xeon).", "r²SCAN relaxation in our DFT code, 3 runs (252 atoms): 12 to 18 s each on one H100.", "relaxations with a learned potential, and not DFT, 10 runs (252 atoms): 6 to 17 s each on one shared H100.", "HSE06 relaxation in our DFT code, 8 runs (251 to 252 atoms): 246 to 1,007 s each on 16 vCPUs (AMD EPYC, Intel Xeon).", "HSE06 single point with a search for lower states in our DFT code (251 atoms): 25 s on one H200.", "HSE06 single point with a search for lower states in our DFT code, 11 runs (252 atoms): 751 to 2,804 s each on 16 vCPUs (AMD EPYC, Intel Xeon).", "HISS single point with a search for lower states in our DFT code, 5 runs (252 atoms): 829 to 2,546 s each on 16 vCPUs (AMD EPYC, Intel Xeon).", "HISS single point with a search for lower states in our DFT code (251 atoms): 45 s on one H200.", "TASK single point with a search for lower states in our DFT code, 6 runs (251 to 252 atoms): 71 to 236 s each on 16 vCPUs (AMD EPYC, Intel Xeon).", "HSE06 relaxation in our DFT code (502 atoms): 31 s on one H200.", "HSE06 relaxation in our DFT code, 3 runs (503 atoms): 640 to 697 s each on 32 vCPUs (AMD EPYC).", "HSE06 relaxation in our DFT code, 2 runs (503 atoms): 55 to 64 s each on one H100."]}